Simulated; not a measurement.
{"formula": "Ca2MnO4", "space_group": "I4_1/acd", "property": "barrier to an ion's migration", "of": {"ion": "Ca", "charge": 2, "mechanism": "vacancy", "path": "the easiest"}, "method": {"name": "r²SCAN+U (U = 1.7 eV on Mn) in a supercell, on paths from nudged elastic bands in the learned potential PET-OMat", "program": "The DFT code, with UPET 0.3.1 and ASE 3.30 for the paths", "known_error": ""}, "notes": ["The barrier is the least energy, above the lowest form of one isolated vacancy, at which the hops that were found join into an endless path. The energy to make the vacancy, its binding to other defects, and zero-point motion are left out.", "The supercell has 112 atoms and repeats every 10.3 Å, with the crystal's lattice held. The vacancy is made by removing Ca²⁺, against a uniform background charge, so no polaron goes with it.", "The potential's own figures and the size corrections come from structures that the learned potential PET-OMat relaxed and DFT didn't. The potential was trained on PBE, and has no notion of charge.", "Each energy has its own size correction, for the strain between the defect and its periodic copies, which the potential finds in a cell of 224 atoms. By a sum over point charges, the charge's interaction with its copies makes the barrier too high by about 0.7 eV divided by the static permittivity, which wasn't calculated.", "The limiting hop is that of DFT's path, and needn't be the one that sets the potential's own barrier.", "The search follows a limited number of forms and hops, and can miss a lower path.", "Fixed settings of the search for hops, unless a run says otherwise: BFGS relaxes the defect's forms to 0.015 eV/Å or for 150 steps, whichever comes first. Each hop is first relaxed halfway along, in up to 5 of the roomiest ways past the atoms in between. Only hops that may bear on a barrier, and a few more, get a band, by one of those ways. Another way gets one only if its middle lies below that band's top, so a lower way can be missed. A band starts with 5 to 9 images between its ends, and has springs of 1 eV/Å² and the improved tangent. FIRE moves it to 0.3 eV/Å or for 25 steps, and then, with its top image climbing and looser limits for the others, to 0.04 eV/Å or for 80 steps. A band that passes a resting place is split there. A top image that hasn't settled is then moved on its own, by BFGS. A hop is given up if its ends relax to other places, if over 0.12 eV/Å is left on its top image, or if an atom jumps over 2.2 Å between images. In a larger cell BFGS relaxes each form and saddle to 0.01 eV/Å or for 110 steps, with a saddle kept from moving along its unstable mode, or along its band if none is found. It counts as lost there if its fastest atom's distance to one of its 4 nearest neighbours changes by over 0.3 Å. Any band still running 120 minutes into the search is stopped, and so is any relaxation at 180 minutes.", "Fixed settings of the denser bands in PET-OMat: up to 12 hops that still have no saddle, and may decide the easiest path or the barrier that was asked for, get such bands from two starts, and keep the lower. Those have 7 to 35 images between their ends, whatever number the run has set, and springs of 5 eV/Å². FIRE moves them whole for up to 250 steps, and only then do their top images climb, by BFGS. They are given up 220 minutes into the search, and in this potential the search's other two limits on time are 180 minutes longer than usual.", "Fixed settings of DFT's correction of a hop: it takes up to 10 quasi-Newton steps, which start from the potential's force constants and move no atom over 0.2 Å. They end once the next is predicted to change the energy by under 0.02 eV, or 0.06 after the last that is allowed, and that change is added. A saddle whose first forces reach 0.15 eV/Å (rms) is also tested by a step off it, if any step is left.", "The remaining notes are on the crystal's structure and ground state.", "In our tests on oxides, the gap in r²SCAN with a U missed measured ones by 0.5 eV on average, and was about as often too wide as too narrow.", "r²SCAN+U can choose the wrong magnetic order, or give one to a crystal that really has none."], "caution": "Some of these results are doubtful; see the notes after them.", "values": {"barrier_eV": 1.63, "path_crosses_the_crystal": "in the ab plane", "hops_calculated_in_DFT": [{"between": "two Ca sites", "length_Å": 3.66, "direction": "along ⟨110⟩", "saddle_above_the_lowest_form_eV": 1.63}, {"between": "two Ca sites", "length_Å": 3.56, "direction": "in the bc plane", "saddle_above_the_lowest_form_eV": 1.75}, {"between": "two Ca sites", "length_Å": 3.56, "direction": "in the ac plane", "saddle_above_the_lowest_form_eV": 1.86}], "neighbours_of_the_moving_ion": {"at_the_limiting_saddle": "5 O at 2.19 to 2.55 Å and 2 Mn at 2.95 Å", "nearest_other_atom_there": "Ca at 2.87 Å", "nearest_O_there_had_they_not_moved": "1.86 to 2.70 Å", "nearest_O_when_it_is_on_its_lattice_site": "7 at 2.30 to 2.59 Å"}, "size_correction_in_the_barrier_eV": -0.02, "by_the_learned_potential_alone": {"barrier_eV": 1.52, "energies_along_the_limiting_hop_without_size_correction_eV": [0.0, 0.13, 0.46, 1.08, 1.48, 1.56, 1.1, 0.21, 0.0], "limiting_hop_bows_by_Å": 0.5}}, "structure": {"origin_choice": 2, "cell": {"a": 5.169, "c": 24.134}, "sites": [["Ca", "16d", 0, 0.25, 0.0507], ["Mn", "8a", 0, 0.25, 0.375], ["O", "16d", 0, 0.25, 0.2945], ["O", "16f", 0.2053, 0.4553, 0.125]], "relaxed_in": "r²SCAN+U (U = 1.7 eV on Mn)", "starting_structure": "a calculated one from the Materials Project"}, "ground_state": {"method": "r²SCAN+U", "program": "dft", "energy_above_hull_meV_per_atom": 0, "magnetic_order": "antiferromagnetic"}, "notes_on_the_results": {"notes": ["The supercell's net moment is 0.0 μB with the vacancy at rest, and 0.0 at the saddle. Each was started from one pattern of spins, and other states of the spins or orbitals, which weren't searched, could shift the barrier.", "On the potential's vacancy and saddle, r²SCAN+U found forces of 0.15 eV/Å (rms). Relaxing them in r²SCAN+U moved atoms by up to 0.15 Å. That took 2 steps for the vacancy and 1 step for the saddle.", "Of 7 candidate hops, the potential has a finished band for 4. The search dropped 3 of the 7 beforehand, for lying over about 5 eV halfway or for sliding to another resting place. With no correction for the cell's size, it has the limiting hop's top at 1.56 eV. The lowest hop that this calculation left to the potential is one of 3.59 Å along c, with its top at 4.41 eV.", "Joining hops into one network in all three directions takes 4.07 eV, by a calculation that rests partly on structures which only the potential relaxed.", "To the potential this lattice is squeezed, with a mean pressure of 6.0 GPa, which can shift its own values. PET-OMat learned the oxides and fluorides of Mn with a Hubbard U. PET-OMat takes no spins as input, and learned mostly from parallel ones.", "In the supercell the potential has 1.59 eV for the saddle that limits its own easiest path, and on the same structures, with no atom moved, a second potential, MACE-MPA-0, has 1.55 eV."]}, "run_times": {"this_property": ["The learned potential PET-OMat, relaxations and nudged elastic bands for a vacancy's hops, then single points of the smaller cell in MACE-MPA-0 (111 atoms, at least 4 paths, minima and saddles relaxed again with 223 atoms): 4.3 min on 16 vCPUs (AMD EPYC).", "The learned potential PET-OMat, finite-difference Hessian to precondition DFT's steps, 4 runs (111 atoms): 72 s to 2.7 min each on 4 vCPUs, summing to 9.1 min.", "r²SCAN+U single point, 11 runs (111 atoms, 1 k-point, spin-polarised, charged cell): 20 to 35 s each on 16 vCPUs (AMD EPYC), summing to 4.8 min.", "Together these used 3.1 vCPU-hours."]}}